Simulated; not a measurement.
{"formula": "FeGe", "space_group": "P2_13", "property": "dilute substitutional solute", "of": {"solute": "B", "on_the_site_of": "Ge"}, "method": {"name": "r²SCAN supercell, relaxed in a fixed cell and corrected for its strain", "program": "dft", "known_error": "In pure non-magnetic metals, plain r²SCAN missed 22 measured heats of solution by 0.13 eV on average and up to 0.5, 32 changes of volume by 0.6 Å³ and up to 3.8, with transition metals' the worst, and 18 bindings with a vacancy by 0.07 eV and up to 0.2, and all three heats at saturation were 0.3 to 0.7 eV too high; no compound was checked; no magnet was checked in this functional."}, "notes": ["One atom of B took the place of one of Ge in an antiferromagnetic supercell of 64 atoms that repeats every 9.6 Å, and the atoms were relaxed in the fixed cell.", "The remaining notes are on the crystal's structure and ground state.", "A real form can lie above another if it is made at high pressure or temperature. DFT can also misrank two forms, as r²SCAN puts rutile above anatase, and hcp Co above bcc.", "r²SCAN puts the magnetic metals Cr, Fe and Co too low in energy beside many of their compounds, so one that has been made can seem unstable, most of all where that element is among its competing phases.", "r²SCAN can give a metal moments that are too large, or that the real one lacks, and can choose the wrong order."], "caution": "The crystal's structure or ground state is in some doubt; see the notes after the results.", "values": {"replaces": "Ge", "heat_of_solution_from_its_element_eV": 1.05, "chemical_potential_of_the_replaced_atom_for_that_heat_from_its_element_eV": 0.0, "heat_of_solution_at_saturation_eV": 1.58, "change_of_volume_Å3_per_solute_atom": -8.0}, "structure": {"cell": {"a": 4.723}, "sites": [["Fe", "4a", 0.1146, 0.1146, 0.1146], ["Ge", "4a", 0.4074, 0.4074, 0.4074]], "relaxed_in": "r²SCAN", "starting_structure": "a measured one from the Crystallography Open Database"}, "ground_state": {"method": "r²SCAN", "program": "dft", "energy_above_hull_meV_per_atom": 164, "magnetic_order": "antiferromagnetic"}, "notes_on_the_results": {"notes": ["Its heat of solution on Ge is 1.05 eV, counted from α-rhombohedral B (space group R-3m). By these energies the host lies above a mixture of other phases, and so can't grow in equilibrium. The conditions that those would set stand in for its growth, with a chemical potential, counted from the element at 0 K, of 0.00 eV for Ge. At saturation the heat on Ge is 1.58 eV, with chemical potentials, counted from the elements at 0 K, of −0.53 eV for B and 0.00 eV for Ge, in equilibrium with elemental Ge, solid Fe₃Ge from the Materials Project and solid Fe₂B from the Materials Project. The higher the heat at saturation, the less dissolves there. The other elements' sites weren't calculated, and may be cheaper. The host lies 164 meV per atom above its competing phases of other formulas, and is taken as level with them for the chemical potentials, which is a convention: setting them by the host and some of those phases could move a heat by many times that much.", "Relaxing moves the nearest atoms: 7 Fe by between 0.32 Å inwards and 0.03 Å outwards; 2 Ge by 0.09 Å inwards on average. The B ends 0.12 Å off the site, and as nearest neighbours has 7 Fe at 2.13 to 2.79 Å and 2 Ge at 2.79 Å. By the cell's stress and the host's bulk modulus, each atom of B would shrink the crystal by 8.0 Å³, or 61% of a mean atom's volume. For the fixed cell's strain, 0.02 eV has been taken off its energy there. For a large misfit, larger cells changed the heats by up to 0.2 eV in our three tests, and may change them by more. The B itself has next to no moment. The cell has a net moment of 0.15 μB.", "No site between the atoms was calculated, and B usually prefers one in a metal. The cell was relaxed again after the B had been pushed 0.3 Å off its place, so that no symmetry could hold it. That gained no more than 0.02 eV. A lower form may still have been missed. Zero-point motion and the entropy of vibrations are left out.", "The remaining notes are on the crystal's structure and ground state.", "Another structure of this formula, one from the Materials Project in space group P6/mmm, lies 105 meV per atom below the crystal.", "In its magnetic order, a distortion strains the crystal by up to 1.7% and shifts atoms by up to 0.09 Å, which is averaged out in the structure that is given."]}, "run_times": {"this_property": ["Choice of a supercell: 3 s on 16 vCPUs (AMD EPYC).", "r²SCAN single point (8 atoms, 1,536 k-points, spin-polarised): 47 s on 16 vCPUs (AMD EPYC).", "r²SCAN single point, 2 runs (8 atoms, 1,536 k-points, spin-polarised): 1.9 to 2.6 min each on 4 vCPUs.", "r²SCAN single point (64 atoms, 192 k-points, spin-polarised): 15 min on 16 vCPUs (AMD EPYC).", "r²SCAN relaxation in a fixed cell, 3 runs (64 atoms, 3×3×3 k-mesh, spin-polarised): from 3.3 min (5 steps) to 7.2 min (10 steps) on 16 vCPUs (AMD EPYC), summing to 15 min.", "Together these used 8.6 vCPU-hours.", "Its runs, timed or not, include those on the perfect crystal, but not any shared ones behind its elements' energies and its competing phases."]}}